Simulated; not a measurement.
{"formula": "Mg6Ag5Ge", "space_group": "P2/m", "property": "optical response and colour of a metal", "method": {"name": "r²SCAN", "program": "dft", "known_error": "In our tests on 21 metals, its reflectance near 633 nm missed the measured one by 4 percentage points in the median, but by 19 to 28 in copper, TiN and AuAl₂, and in an earlier test by 38 in VN."}, "notes": ["The spectrum is that of independent particles, without local fields or spin–orbit coupling. The free electrons' damping isn't calculated, but taken as 0.1 eV. The transitions between bands are smeared by 0.1 eV, and their lifetimes, which would smooth peaks and dips, are left out.", "A reflectance is a flat surface's at normal incidence, and the colour is that of its mirror reflection in daylight. They and ε are means over polarisations. The film is free-standing and has that mean ε, and the sunlight is AM1.5G. The sphere is far smaller than the wavelength, and a value for a range is a mean over photon energy. The dip is the lowest clear local minimum from 390 to 750 nm, and its place is only rough.", "r²SCAN puts the filled d bands of Ag too high, so any transitions from them begin too low, in a true metal by some tenths of an eV.", "The lowest plasmon is taken as the first energy at which ε₁ rises through zero with an ε₂ under 2, or under 5 if that zero is sharp. The strongest peak of energy loss can lie far higher. Over 8 eV ε₁ often grazes zero, so the plasmon can be many eV wide, and another zero could have counted. Its energy hasn't been tested against measurement."], "values": {"unscreened_plasma_energy_of_free_electrons_eV": 5.98, "least_unscreened_plasma_energy_over_polarisations_eV": 5.48, "polarisation_of_plasmon_and_onset": "in the direction in which the crystal conducts best", "lowest_plasmon_eV": 9.18, "interband_onset_eV": null, "reflectance_percent": {"450 nm": 78, "550 nm": 79, "633 nm": 77, "650 nm": 77}, "permittivity_at_633_nm": {"ε1": -23, "ε2": 22}, "dip_in_reflectance": {"wavelength_nm": 720, "reflectance_percent": 74}, "interband_ε2": {"0.5 eV": 127, "0.75 eV": 67, "1 eV": 45, "1.25 eV": 35, "1.5 eV": 26, "2 eV": 20, "3 eV": 5.9, "5 eV": 2.7}, "plasmonic_quality_−ε1/ε2_at_633_nm": 1.0, "colour_CIELAB": {"L*": 91, "a*": 0, "b*": 1, "C*": 1}, "sunlight_absorbed_by_an_opaque_piece_percent": 21, "daylight_through_a_10_nm_film_percent": 21, "width_of_hyperbolic_range_eV": 0.0, "absorption_of_a_small_sphere_in_water_um2_per_um3": {"400 to 700 nm": 11, "700 to 1350 nm": 2.8}, "mean_interband_ε2_from_800_to_2500_nm": 53}, "structure": {"cell": {"a": 4.628, "b": 6.752, "c": 7.321, "beta": 107.65}, "sites": [["Mg", "2i", 0, 0.251, 0], ["Mg", "4o", 0.3326, 0.2462, 0.6658], ["Ag", "1d", 0.5, 0, 0], ["Ag", "2m", 0.1632, 0, 0.3263], ["Ag", "2n", 0.173, 0.5, 0.3448], ["Ge", "1e", 0.5, 0.5, 0]], "relaxed_in": "r²SCAN", "starting_structure": "a calculated one from the Alexandria database"}, "ground_state": {"method": "r²SCAN", "program": "dft", "energy_above_hull_meV_per_atom": 50, "magnetic_order": "none"}, "notes_on_the_results": {"notes": ["The free electrons' plasma energy is 5.98 eV (6.8 along a, 5.6 along b and 5.5 perpendicular to the ab plane). The plasmon is given for light polarised in the direction in which the crystal conducts best. With the transitions between bands, the lowest plasmon lies at 9.18 eV, where that polarisation's ε₁ rises through zero and ε₂, with the free electrons' part, is 1.2.", "For light polarised in the direction in which the crystal conducts best, the ε₂ of the transitions between bands is already over 1 at 0.3 eV, the lowest energy that is looked at, so no onset is given. A clear window, in which it stays under 1 just above the plasmon, is looked for only where the plasmon lies under 5 eV.", "At 633 nm, depending on the polarisation, the reflectance runs from 76 to 78%, a contrast of 3 points by the unrounded values.", "The absorption of a small sphere of it in water has no strong, clear peak between 0.5 and 5 eV, but rises to 192 μm² per μm³ by 5 eV. The sphere's plasmon needs ε₁ near −3.5 and a small ε₂."]}, "run_times": {"this_property": ["r²SCAN single point with independent-particle optics (12 atoms, 280 k-points, 140-point k-mesh for the optics, 151 bands, k·p interpolation between the k-points): 45 s on 16 vCPUs (AMD EPYC)."]}}